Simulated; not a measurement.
{"molecule": "IrH(CO)4", "what": "How tetracarbonylhydridoiridium ionises, takes up an electron and breaks into ions, in the gas", "formula": "C4HIrO4", "ligands": {"CO": "carbonyl"}, "about": "Each species is calculated as one molecule in vacuum, in its lowest form found. Molecules are chosen to fill series, and some have never been made.", "series": ["The ions of MH(CO)4, in the gas", "The ions of Ir(CO)4X, in the gas", "The ions of IrH(CO)ₙ, in the gas", "Ions by the loss of H from MH(CO)4, in the gas", "Ions by the loss of X from Ir(CO)4X, in the gas", "Ions by the loss of H from IrH(CO)ₙ, in the gas", "Ions by the loss of CO from MH(CO)4, in the gas", "Ions by the loss of CO from Ir(CO)4X, in the gas", "Ions by the loss of CO from IrH(CO)ₙ, in the gas"], "method": {"program": "PySCF 2.15.1, with density fitting. Our own code converges most of its orbitals, by direct minimisation, moves the atoms, and does some of its sums in a faster order.", "structures": "Relaxed in ωB97X-D3(BJ) and def2-TZVP (def2-SVP on C and H past 12 atoms), with core potentials beyond Kr, and with diffuse s and p functions for an anion. Differences of its forces gave the harmonic vibrations. Hirshfeld's charges and spins rest on spherical, spin-restricted Hartree–Fock atoms in their ground configurations, with fractional fillings.", "search": "A neutral's shapes, conformers and spins were searched with the learned potential OrbMol-v2, and then with DFT. Each ion was relaxed in its likely spins, first in def2-SVP, from the neutral's structure, from forms that the potential proposed and, with up to 8 atoms, from stretched and bent ones. It's the lowest form that any start reached, even if its bonds changed. Other isomers weren't searched for, and may lie lower. For IrH(CO)4⁻, a low form with other bonds that the search had passed over was then tried in ωB97M-V. Whatever its spin, such a further form is given only if, with the shared terms, it's over 0.05 eV below the first in ωB97M-V, and below it in another functional too.", "energies": "Differences of single points on those structures, with all electrons and scalar relativity (X2C), in x2c-TZVPPall with diffuse s, p and d functions (on H, x2c-TZVPall with a diffuse s). Each electronic state is the lowest found in ωB97X-D3(BJ), and the other methods start from it. Open shells are unrestricted, and so is a singlet where that was found to lower it. The main method is ωB97M-V, whose VV10 term is added after convergence, and B2GP-PLYP is a double hybrid. Each species has the spin that is lowest in ωB97M-V, unless all three other functionals put another lower. PBE0, and r²SCAN more so, tend to spread a hole or an extra electron too widely, which makes such ions too stable. An anion counts only if it holds its electron, in ωB97M-V and at its own structure, since the energy of one that doesn't depends on the basis.", "shared_terms": "Every method's value includes the same spin–orbit shift, from two-component X2C with Boettger's screening, in a split-valence basis, with 30% exact and 70% non-collinear Slater exchange, whose spin part is scaled where a transition metal's spin would otherwise change. In tests that scaling itself lowered a state by up to 0.14 eV (2% of an ionisation energy), and which states had it isn't recorded. The shift can also miss much of a degenerate level's lowering, which matters most in small radicals of heavy metals. Adiabatic values and thresholds are for 0 K, with the same unscaled zero-point energies. Vertical ones have none. An affinity is positive where the anion lies below the neutral.", "neutrals_whose_search_was_refined_in_PBE0-D3(BJ)_in_dft": ["Ir(CO)4", "CO"]}, "checks_against_measurements": ["On 24 measured vertical ionisation energies of transition metals' compounds (d⁰ and d¹⁰ halides and oxides, metallocenes and two carbonyls), ωB97M-V is off by a mean of 0.22 eV (2.3%), which passes the limit of 5% that was set beforehand, as do its trends. It had no case like this one, so this counts as unchecked.", "On 23 measured adiabatic ionisation energies of transition metals' compounds (small oxides, carbonyls, Cp compounds and three monofluorides), ωB97M-V is off by a mean of 0.22 eV (2.9%), which passes the limit of 5% that was set beforehand, as do its trends. It had no case like this one, so this counts as unchecked.", "On 36 measured adiabatic electron affinities of transition metals' compounds (mostly oxides and carbonyls, with only two halides), ωB97M-V is off by a mean of 0.20 eV (9.8%), which passes the limit of 12% that was set beforehand, as do its trends. It had no case like this one, so this counts as unchecked.", "On 14 measured vertical detachment energies (two thirds of them of metal halides' closed-shell anions), ωB97M-V is off by a mean of 0.13 eV (2.7%), but that is too few to judge. It gave no value for 1 more. Its mean signed error is -2.0%, and its largest is 0.22 eV. Its differences between related molecules are 17% off, and 5 of the 5 that are clearly not zero have the right sign. The other methods' mean errors are PBE0-D3(BJ) 11.1% on 14, r²SCAN-D4 15.0% on 14, B2GP-PLYP-D3(BJ) 5.4% on 14, CCSD(T) 1.2% on 14.", "On 16 measured thresholds of dissociative ionisation (of halomethanes, three hydrides and three carbonyls), ωB97M-V is off by a mean of 0.25 eV (2.1%), which passes the limit of 3% that was set beforehand, as do its trends. It had no case like this one, so this counts as unchecked.", "Vertical affinities and the other thresholds have no check of their own."], "check_of_the_search": "120 of these molecules, of up to 25 atoms, were drawn at random and calculated again from other starts, with twice the search. Of 63 main-group ones, 59 kept their ionisation energies and adiabatic affinity within 0.05 eV (about 0.5% of an ionisation energy), and in 1 a value changed by over 0.2 eV or only one search found the ion. Of 57 with a transition metal, 54 kept their ionisation energies and adiabatic affinity within 0.05 eV (about 0.5% of an ionisation energy), and in none a value changed by over 0.2 eV or only one search found the ion.", "check_in_a_second_code": "Psi4 1.11 repeated ωB97M-V's single points for 56 small molecules drawn at random, from its own first guess and with no search for the electronic state. Of 99 adiabatic ionisation energies and affinities, 88 agree within 0.02 eV (about 0.2% of an ionisation energy, or 1% of an affinity), and 9 differ by over 0.1 eV. In 8 of those Psi4's total energies are the higher, as they would be if it stopped in a higher state. The median difference is 0.3 meV. ", "doubts": ["Some of these results are doubtful; see the notes after them."], "ionisation": {"vertical_ionisation_energy": {"eV": {"ωB97M-V": 8.99, "PBE0-D3(BJ)": 9.12, "r²SCAN-D4": 9.15, "B2GP-PLYP-D3(BJ)": 9.22}, "agreement": "They agree on its sign, and span 0.23 eV (3% of ωB97M-V's).", "of_which_eV": {"spin–orbit": -0.15}}, "adiabatic_ionisation_energy": {"eV": {"ωB97M-V": 8.08, "PBE0-D3(BJ)": 8.28, "r²SCAN-D4": 8.38, "B2GP-PLYP-D3(BJ)": 8.36}, "agreement": "They agree on its sign, and span 0.30 eV (4% of ωB97M-V's).", "of_which_eV": {"zero-point": 0.01, "spin–orbit": 0.0}}, "the_ion's_relaxation_from_the_neutral's_structure_in_ωB97M-V_eV": -1.07, "the_orbital_that_is_emptied_in_ωB97M-V": {"percent_on": {"Ir 5d": 48, "C 2p": 19, "O 2p": 15, "C 2s": 12, "beyond the free atoms' filled and partly filled shells": 5}, "rms_radius_Å": 1.8, "without_that_electron_it_is_a": "doublet"}}, "attachment": {"adiabatic_electron_affinity": {"eV": {"ωB97M-V": 0.46, "PBE0-D3(BJ)": 0.7, "r²SCAN-D4": 0.87, "B2GP-PLYP-D3(BJ)": 0.54}, "agreement": "They agree on its sign, and span 0.41 eV (89% of ωB97M-V's).", "of_which_eV": {"zero-point": 0.09, "spin–orbit": -0.01}}, "anion's_vertical_detachment_energy": {"eV": {"ωB97M-V": 1.67, "PBE0-D3(BJ)": 1.92, "r²SCAN-D4": 1.98, "B2GP-PLYP-D3(BJ)": 1.69}, "agreement": "They agree on its sign, and span 0.31 eV (19% of ωB97M-V's).", "of_which_eV": {"spin–orbit": 0.0}}, "the_extra_electron's_orbital_in_the_relaxed_anion_in_ωB97M-V": {"percent_on": {"C 2p": 46, "O 2p": 24, "Ir 5d": 10, "H 1s": 9, "C 2s": 5, "beyond the free atoms' filled and partly filled shells": 5}, "rms_radius_Å": 2.1, "without_that_electron_it_is_a": "singlet"}, "notes": ["At the neutral's structure, IrH(CO)4⁻ isn't bound in these calculations, so no vertical affinity is given."]}, "breaking": {"a_threshold_is": "The least energy that an electron has to bring, for two parts at rest in their lowest forms. An ion can appear later than that, since no barrier or rate of breaking is calculated, and attachment happens only at the molecule's resonances, which aren't calculated either. A negative threshold means that the step gives out energy. To break a bond into neutrals or an ion pair, an electron usually has to excite the molecule first, which can take several eV more than the energy given. Only the breaks that are listed were calculated, and another, such as one within a ligand or the loss of H2 or HX, may need less.", "breaks": [{"parts": [{"species": "Ir(CO)4", "name": "tetracarbonyliridium", "spins": {"Ir(CO)4": "doublet", "Ir(CO)4⁺": "singlet", "Ir(CO)4⁻": "singlet"}, "in_ωB97M-V_eV": {"adiabatic ionisation energy": 6.68, "adiabatic electron affinity": 2.8}}, {"species": "H", "name": "hydrogen atom", "spins": {"H": "doublet", "H⁺": "singlet", "H⁻": "singlet"}, "in_ωB97M-V_eV": {"adiabatic ionisation energy": 13.45, "adiabatic electron affinity": 0.76}}], "thresholds": [{"bond dissociation energy at 0 K": "IrH(CO)4 → Ir(CO)4 + H", "eV": {"ωB97M-V": 3.21, "PBE0-D3(BJ)": 3.01, "r²SCAN-D4": 3.03, "B2GP-PLYP-D3(BJ)": 3.13}, "agreement": "They agree on its sign, and span 0.20 eV (6% of ωB97M-V's).", "of_which_eV": {"zero-point": -0.23, "spin–orbit": 0.02}}, {"dissociative ionisation": "e⁻ + IrH(CO)4 → Ir(CO)4⁺ + H + 2 e⁻", "eV": {"ωB97M-V": 9.89, "PBE0-D3(BJ)": 9.99, "r²SCAN-D4": 10.23, "B2GP-PLYP-D3(BJ)": 9.95}, "agreement": "They agree on its sign, and span 0.34 eV (3% of ωB97M-V's).", "of_which_eV": {"zero-point": -0.2, "spin–orbit": 0.08}, "dissociation_energy_of_IrH(CO)4⁺_into_these_in_ωB97M-V_eV": 1.81}, {"dissociative ionisation": "e⁻ + IrH(CO)4 → Ir(CO)4 + H⁺ + 2 e⁻", "eV": {"ωB97M-V": 16.67, "PBE0-D3(BJ)": 16.64, "r²SCAN-D4": 16.63, "B2GP-PLYP-D3(BJ)": 16.7}, "agreement": "They agree on its sign, and span 0.07 eV (0% of ωB97M-V's).", "of_which_eV": {"zero-point": -0.23, "spin–orbit": 0.02}, "dissociation_energy_of_IrH(CO)4⁺_into_these_in_ωB97M-V_eV": 8.58}, {"dissociative attachment": "e⁻ + IrH(CO)4 → Ir(CO)4⁻ + H", "eV": {"ωB97M-V": 0.41, "PBE0-D3(BJ)": 0.1, "r²SCAN-D4": -0.02, "B2GP-PLYP-D3(BJ)": -0.05}, "agreement": "They leave its sign open, as one is within 0.05 eV of zero, and span 0.46 eV (112% of ωB97M-V's).", "of_which_eV": {"zero-point": -0.26, "spin–orbit": -0.02}, "dissociation_energy_of_IrH(CO)4⁻_into_these_in_ωB97M-V_eV": 0.87}, {"dissociative attachment": "e⁻ + IrH(CO)4 → Ir(CO)4 + H⁻", "eV": {"ωB97M-V": 2.45, "PBE0-D3(BJ)": 2.42, "r²SCAN-D4": 2.35, "B2GP-PLYP-D3(BJ)": 2.62}, "agreement": "They agree on its sign, and span 0.27 eV (11% of ωB97M-V's).", "of_which_eV": {"zero-point": -0.23, "spin–orbit": 0.02}, "dissociation_energy_of_IrH(CO)4⁻_into_these_in_ωB97M-V_eV": 2.92}, {"ion pair": "e⁻ + IrH(CO)4 → Ir(CO)4⁺ + H⁻ + e⁻", "eV": {"ωB97M-V": 9.13, "PBE0-D3(BJ)": 9.41, "r²SCAN-D4": 9.55, "B2GP-PLYP-D3(BJ)": 9.44}, "agreement": "They agree on its sign, and span 0.42 eV (5% of ωB97M-V's).", "of_which_eV": {"zero-point": -0.2, "spin–orbit": 0.08}}]}, {"parts": [{"species": "IrH(CO)3", "name": "tricarbonylhydridoiridium", "spins": {"IrH(CO)3": "singlet", "IrH(CO)3⁺": "doublet", "IrH(CO)3⁻": "doublet"}, "in_ωB97M-V_eV": {"adiabatic ionisation energy": 8.34, "adiabatic electron affinity": 1.31}}, {"species": "CO", "name": "carbon monoxide", "spins": {"CO": "singlet", "CO⁺": "doublet"}, "in_ωB97M-V_eV": {"adiabatic ionisation energy": 14.21}, "notes": ["No form of CO⁻ was found that holds its electron and lies less than 1 eV above CO, in ωB97X-D3(BJ) and without zero-point energy."]}], "thresholds": [{"bond dissociation energy at 0 K": "IrH(CO)4 → IrH(CO)3 + CO", "eV": {"ωB97M-V": 1.12, "PBE0-D3(BJ)": 1.34, "r²SCAN-D4": 1.42, "B2GP-PLYP-D3(BJ)": 1.25}, "agreement": "They agree on its sign, and span 0.30 eV (27% of ωB97M-V's).", "of_which_eV": {"zero-point": -0.1, "spin–orbit": 0.08}}, {"dissociative ionisation": "e⁻ + IrH(CO)4 → IrH(CO)3⁺ + CO + 2 e⁻", "eV": {"ωB97M-V": 9.46, "PBE0-D3(BJ)": 9.94, "r²SCAN-D4": 10.19, "B2GP-PLYP-D3(BJ)": 10.01}, "agreement": "They agree on its sign, and span 0.73 eV (8% of ωB97M-V's).", "of_which_eV": {"zero-point": -0.08, "spin–orbit": -0.04}, "dissociation_energy_of_IrH(CO)4⁺_into_these_in_ωB97M-V_eV": 1.38}, {"dissociative ionisation": "e⁻ + IrH(CO)4 → IrH(CO)3 + CO⁺ + 2 e⁻", "eV": {"ωB97M-V": 15.34, "PBE0-D3(BJ)": 15.31, "r²SCAN-D4": 15.25, "B2GP-PLYP-D3(BJ)": 15.28}, "agreement": "They agree on its sign, and span 0.09 eV (1% of ωB97M-V's).", "of_which_eV": {"zero-point": -0.1, "spin–orbit": 0.08}, "dissociation_energy_of_IrH(CO)4⁺_into_these_in_ωB97M-V_eV": 7.26}, {"dissociative attachment": "e⁻ + IrH(CO)4 → IrH(CO)3⁻ + CO", "eV": {"ωB97M-V": -0.19, "PBE0-D3(BJ)": -0.17, "r²SCAN-D4": -0.21, "B2GP-PLYP-D3(BJ)": -0.12}, "agreement": "They agree on its sign, and span 0.09 eV (47% of ωB97M-V's).", "of_which_eV": {"zero-point": -0.14, "spin–orbit": 0.06}, "dissociation_energy_of_IrH(CO)4⁻_into_these_in_ωB97M-V_eV": 0.27}, {"ion pair": "e⁻ + IrH(CO)4 → IrH(CO)3⁻ + CO⁺ + e⁻", "eV": {"ωB97M-V": 14.02, "PBE0-D3(BJ)": 13.8, "r²SCAN-D4": 13.62, "B2GP-PLYP-D3(BJ)": 13.91}, "agreement": "They agree on its sign, and span 0.40 eV (3% of ωB97M-V's).", "of_which_eV": {"zero-point": -0.14, "spin–orbit": 0.06}}]}], "notes": ["In ωB97M-V the lowest dissociative ionisation here is e⁻ + IrH(CO)4 → IrH(CO)3⁺ + CO + 2 e⁻, at 9.46 eV. Another is lower in B2GP-PLYP-D3(BJ).", "In ωB97M-V the lowest dissociative attachment here is e⁻ + IrH(CO)4 → IrH(CO)3⁻ + CO, at -0.19 eV. It's the lowest in the other methods too."]}, "structures": [{"species": "IrH(CO)4", "spin": "singlet", "spins_relaxed": ["singlet", "triplet"], "starts_relaxed": {"by the learned potential": 22, "by DFT": 4}, "in_ωB97X-D3(BJ)": {"parts": [{"part": "Ir", "count": 1, "Hirshfeld_charge_e": 0.01}, {"part": "H", "count": 1, "distances_Å": {"Ir–H": 1.618}, "Hirshfeld_charge_e": -0.03}, {"part": "CO", "count": 1, "distances_Å": {"Ir–C": 1.972}, "Hirshfeld_charge_e": 0.05}, {"part": "CO", "count": 3, "distances_Å": {"Ir–C": 1.945}, "Hirshfeld_charge_e": -0.01}], "angles_degrees": {"C–Ir–C": [96, 119], "C–Ir–H": [84, 180]}, "zero_point_energy_eV": 1.127, "atoms_Å": "Ir 0.000 0.000 0.000; H -0.632 -0.148 1.482; C 0.774 0.184 -1.805; O 1.220 0.291 -2.840; C -0.032 -1.944 0.027; O -0.070 -3.079 0.083; C 1.430 0.926 0.937; O 2.247 1.460 1.519; C -1.652 0.955 -0.375; O -2.630 1.506 -0.553"}}, {"species": "IrH(CO)4⁺", "spin": "doublet", "⟨S²⟩_in_ωB97M-V": 0.75, "starts_relaxed": {"by the learned potential": 22, "by DFT": 3}, "in_ωB97X-D3(BJ)": {"parts": [{"part": "Ir", "count": 1, "Hirshfeld_charge_e": 0.2, "Hirshfeld_spin": 0.68}, {"part": "H", "count": 1, "distances_Å": {"Ir–H": 1.602}, "Hirshfeld_charge_e": 0.01, "Hirshfeld_spin": 0.01}, {"part": "CO", "count": 1, "distances_Å": {"Ir–C": 2.058}, "Hirshfeld_charge_e": 0.19, "Hirshfeld_spin": 0.05}, {"part": "CO", "count": 3, "distances_Å": {"Ir–C": 1.983}, "Hirshfeld_charge_e": 0.2, "Hirshfeld_spin": 0.09}], "angles_degrees": {"C–Ir–C": [95, 96, 97, 99, 161], "C–Ir–H": [84, 88, 173]}, "zero_point_energy_eV": 1.138, "atoms_Å": "Ir 0.000 0.000 0.000; H -0.628 0.148 1.466; C 0.812 0.052 -1.890; O 1.254 0.095 -2.918; C -0.128 -1.965 0.228; O -0.218 -3.071 0.398; C 1.719 0.240 0.952; O 2.669 0.366 1.533; C -1.867 0.293 -0.588; O -2.940 0.451 -0.873"}}, {"species": "IrH(CO)4⁻", "spin": "doublet", "⟨S²⟩_in_ωB97M-V": 0.76, "starts_relaxed": {"by the learned potential": 18, "by DFT": 3}, "in_ωB97X-D3(BJ)": {"parts": [{"part": "Ir", "count": 1, "Hirshfeld_charge_e": -0.09, "Hirshfeld_spin": 0.18}, {"part": "H", "count": 1, "distances_Å": {"Ir–H": 1.642}, "Hirshfeld_charge_e": -0.09, "Hirshfeld_spin": 0.04}, {"part": "CO", "count": 1, "distances_Å": {"Ir–C": 2.189}, "Hirshfeld_charge_e": -0.35, "Hirshfeld_spin": 0.65}, {"part": "CO", "count": 2, "distances_Å": {"Ir–C": 1.907}, "Hirshfeld_charge_e": -0.16, "Hirshfeld_spin": 0.03}, {"part": "CO", "count": 1, "distances_Å": {"Ir–C": 1.916}, "Hirshfeld_charge_e": -0.17, "Hirshfeld_spin": 0.06}], "angles_degrees": {"C–Ir–C": [90, 94, 118, 121], "C–Ir–H": [88, 89, 178]}, "zero_point_energy_eV": 1.039, "atoms_Å": "Ir 0.000 0.000 0.000; H -0.626 -0.210 1.503; C 0.891 0.240 -1.985; O 1.938 -0.127 -2.383; C 0.168 -1.894 -0.149; O 0.272 -3.040 -0.213; C 1.437 0.981 0.782; O 2.300 1.563 1.276; C -1.635 0.880 -0.472; O -2.639 1.399 -0.699"}}], "notes_on_the_results": {"doubts": ["ωB97M-V lies 0.48 eV outside the other functionals' range for e⁻ + IrH(CO)4 → IrH(CO)3⁺ + CO + 2 e⁻ (and over 0.3 eV for 1 more threshold), so the main value is unsure. In smaller compounds of transition metals where it did so, CCSD(T) usually lay towards the others."]}, "run_times": ["search over shapes, conformers and spins, with the learned potential OrbMol-v2, 2 runs (8 to 10 atoms): 27 to 37 s each on 4 vCPUs (AMD EPYC, Intel Xeon).", "ωB97X-D3(BJ) relaxations of a neutral species, with its vibrations, and its single points in four functionals and with spin–orbit coupling, and its ions at that structure, its Hartree–Fock orbitals and its dipole in small fields, in PySCF, 3 runs (8 to 10 atoms): 868 to 1,609 s each on 8 vCPUs (AMD EPYC, Intel Xeon).", "search over the ions' shapes, conformers and spins, with the learned potential OrbMol-v2, 3 runs (8 to 10 atoms): 35 to 44 s each on 4 vCPUs (AMD EPYC, Intel Xeon).", "ωB97X-D3(BJ) relaxations of a cation, with its vibrations, and its single points in four functionals and with spin–orbit coupling, in PySCF, 3 runs (8 to 10 atoms): 734 to 2,056 s each on 8 vCPUs (AMD EPYC, Intel Xeon).", "ωB97X-D3(BJ) relaxations of an anion, with its vibrations, and its single points in four functionals and with spin–orbit coupling, in PySCF, 3 runs (8 to 10 atoms): 893 to 2,111 s each on 8 vCPUs (AMD EPYC).", "ωB97X-D3(BJ) relaxations of an anion, with a single point in ωB97M-V, in PySCF (10 atoms): 242 s on 8 vCPUs (AMD EPYC).", "ωB97X-D3(BJ) relaxations of a neutral species, with its vibrations, and its single points in four functionals and with spin–orbit coupling, and its ions at that structure, its Hartree–Fock orbitals and its dipole in small fields, in PySCF, 2 runs (1 to 2 atoms): 6 to 21 s each on 4 vCPUs (AMD EPYC).", "ωB97X-D3(BJ) relaxations of a cation, with its vibrations, and its single points in four functionals and with spin–orbit coupling, in PySCF, 2 runs (1 to 2 atoms): 4 to 26 s each on 4 vCPUs (AMD EPYC).", "ωB97X-D3(BJ) relaxations of an anion, with its vibrations, and its single points in four functionals and with spin–orbit coupling, in PySCF (1 atoms): 4 s on 4 vCPUs (AMD EPYC).", "ωB97X-D3(BJ) relaxations of an anion, in PySCF (2 atoms): 14 s on 4 vCPUs (AMD EPYC)."]}